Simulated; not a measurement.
{"formula": "BiPdIn2S6", "space_group": "P2_1/m", "property": "electric field gradients and quadrupole couplings", "method": {"name": "r²SCAN+rVV10", "program": "dft", "known_error": "In our tests on 74 crystals, 83 quadrupole couplings of various elements lay typically 10% from the measured ones, and within 25% four times in five, though small ones can be far off."}, "notes": ["The gradients are for atoms at rest. Vzz is the tensor's principal value of largest size. A coupling is the size of eQVzz/h, for the isotope's tabulated quadrupole moment Q (Stone, IAEA, INDC(NDS)-0833, 2021, and for Bi arXiv:2503.19488). A site's number counts its element's sites in the structure's order. The gradients are calculated with harder PAW data than usual, which can change the gradients at elements other than Bi by about a tenth.", "Spin–orbit coupling is left out, which can move the gradients at and beside Bi and In. In our tests it moved some heavy elements' by next to nothing, and Bi's in Bi₂Se₃ by over half."], "structure": {"cell": {"a": 11.337, "b": 3.844, "c": 12.471, "beta": 114.61}, "sites": [["Bi", "2e", 0.1018, 0.25, 0.3951], ["Pd", "2e", 0.5684, 0.25, 0.8912], ["In", "2e", 0.2208, 0.25, 0.7668], ["In", "2e", 0.4675, 0.25, 0.366], ["S", "2e", 0.3341, 0.25, 0.1349], ["S", "2e", 0.4177, 0.25, 0.6978], ["S", "2e", 0.6529, 0.25, 0.579], ["S", "2e", 0.6596, 0.25, 0.0962], ["S", "2e", 0.8713, 0.25, 0.4003], ["S", "2e", 0.9938, 0.25, 0.7676]], "relaxed_in": "r²SCAN+rVV10", "starting_structure": "a calculated one from the Open Quantum Materials Database"}, "values": {"sites": {"Bi": {"Vzz_1e21_V_per_m2": -25.7, "asymmetry": 0.43, "Vzz_axis": "at 41° to its shortest bond (to S)", "isotope": "209Bi", "quadrupole_coupling_size_MHz": 262, "highest_NQR_line_MHz": 43.0}, "Pd": {"Vzz_1e21_V_per_m2": null}, "In1": {"Vzz_1e21_V_per_m2": 4.68, "asymmetry": 0.23, "isotope": "115In", "quadrupole_coupling_size_MHz": 87.3, "highest_NQR_line_MHz": 14.5}, "In2": {"Vzz_1e21_V_per_m2": 3.24, "asymmetry": 0.72, "isotope": "115In", "quadrupole_coupling_size_MHz": 60.4, "highest_NQR_line_MHz": 9.64}, "S1": {"Vzz_1e21_V_per_m2": 17.1, "asymmetry": 0.78, "isotope": "33S", "quadrupole_coupling_size_MHz": 28.7, "highest_NQR_line_MHz": 15.7}, "S2": {"Vzz_1e21_V_per_m2": 6.91, "asymmetry": 0.47, "isotope": "33S", "quadrupole_coupling_size_MHz": 11.6, "highest_NQR_line_MHz": 6.01}, "S3": {"Vzz_1e21_V_per_m2": 1.71, "asymmetry": 0.19, "isotope": "33S", "quadrupole_coupling_size_MHz": 2.87, "highest_NQR_line_MHz": 1.44}, "S4": {"Vzz_1e21_V_per_m2": -7.98, "asymmetry": 0.3, "isotope": "33S", "quadrupole_coupling_size_MHz": 13.4, "highest_NQR_line_MHz": 6.8}, "S5": {"Vzz_1e21_V_per_m2": 3.89, "asymmetry": 0.22, "isotope": "33S", "quadrupole_coupling_size_MHz": 6.53, "highest_NQR_line_MHz": 3.29}, "S6": {"Vzz_1e21_V_per_m2": -5.76, "asymmetry": 0.08, "isotope": "33S", "quadrupole_coupling_size_MHz": 9.67, "highest_NQR_line_MHz": 4.84}}}, "ground_state": {"method": "r²SCAN+rVV10", "program": "dft", "energy_above_hull_meV_per_atom": 122, "magnetic_order": "none"}, "notes_on_the_results": {"notes": ["In 10²¹ V/m², Vzz comes out as −9.95 (asymmetry 0.36) at Pd. That isn't given as a value, since it's what is left of large parts that cancel, on which our codes have disagreed.", "By Löwdin's projections, Bi's p orbital along the axis of Vzz holds 0.78 electrons, and the two across it 0.70 each on average. These counts move charge from anions to cations, so they compare only between sites with like neighbours, and to about 0.03 electron. In our tests an imbalance of under 0.2 electron followed the gradient poorly.", "At In1, In2, S1, S2, S3, S4, S5 and S6, a coarser mesh of k-points may change the gradient by up to a quarter, or by 0.04 × 10²¹ V/m² where it is small."]}, "run_times": {"this_property": ["r²SCAN+rVV10 single point with electric field gradients, 2 runs (20 atoms, 800 eV cutoff): 79 s (192 k-points) and 2.0 min (360 k-points) on 16 vCPUs (AMD EPYC).", "r²SCAN+rVV10 single point (20 atoms, 192 k-points): 27 s on 16 vCPUs (AMD EPYC).", "Together these used 60 vCPU-minutes."]}}